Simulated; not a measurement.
{"formula": "CaLaAl", "space_group": "R-3m", "property": "Bader charges", "method": {"name": "r²SCAN, with Bader's analysis of the density", "program": "our DFT code", "known_error": "In our tests on over 100 crystals, our DFT code's and VASP's mean charges of an element differed by 0.01 e in the median, and by about 0.3 e at most, in perchlorates, where our DFT code's match a calculation with all the electrons."}, "notes": ["A Bader charge is not an oxidation state: in a salt it's usually smaller, and in an alloy it also counts how the atoms share the space.", "Our own script averages the atoms' charges, and gives any maximum of the density on a bond between two like atoms of a non-metal or metalloid to those atoms.", "Electrons between the atoms, as in an electride, count as an atom's unless the density has a maximum there."], "caution": "The crystal's structure or ground state is in some doubt; see the notes after the results.", "structure": {"cell": {"a": 5.385, "c": 22.335}, "sites": [["Ca", "6c", 0, 0, 0.2036], ["La", "6c", 0, 0, 0.3735], ["Al", "6c", 0, 0, 0.0599]], "relaxed_in": "r²SCAN", "starting_structure": "a calculated one from the Alexandria database"}, "values": {"mean_charges_e": {"Ca": 1.19, "La": 0.79, "Al": -1.98}, "mean_basin_volumes_Å3": {"Ca": 18.7, "La": 31.4, "Al": 43.4}}, "ground_state": {"method": "r²SCAN", "program": "our DFT code", "energy_above_hull_meV_per_atom": 56, "magnetic_order": "none"}, "notes_on_the_results": {"notes": ["The remaining notes are on the crystal's structure and ground state.", "The crystal lies 56 meV per atom above another structure of this formula, one from OQMD in space group P6_3/mmc.", "The ground state's bands, in r²SCAN, touch or overlap only slightly, and that functional can close a real gap."]}, "run_times": {"this_property": ["Our DFT code, r²SCAN single point with Bader charges (6 atoms, 500 k-points): 18 s on 4 vCPUs (Intel Xeon)."]}}